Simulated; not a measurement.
{"formula": "Ba2InO3F", "space_group": "P4/nmm", "property": "effective masses", "method": {"name": "r²SCAN without spin–orbit coupling or phonons, as the bare bands' conductivity masses, averaged over each edge's carriers at 300 K", "program": "The DFT code and BoltzTraP2 26.3.1", "known_error": "In our tests against HSE06 with spin–orbit coupling, r²SCAN's mean masses were 8% off for the electrons of 12 semiconductors and 13% off for the holes of nine, which were mostly too light."}, "notes": ["A carrier's mass is the harmonic mean over directions.", "The distance to the next band is the least at one k-point, among the states within 0.1 eV of the edge.", "Values are capped at 50 mₑ. A heavier mass is only rough, and the interpolation's noise can make it far too light.", "The remaining notes are on the crystal's structure and ground state.", "The gap in r²SCAN is typically 20 to 30% too narrow, by our tests."], "structure": {"origin_choice": 2, "cell": {"a": 4.178, "c": 13.922}, "sites": [["Ba", "2c", 0.25, 0.25, 0.1021], ["Ba", "2c", 0.25, 0.25, 0.3801], ["In", "2c", 0.25, 0.25, 0.7664], ["O", "2c", 0.25, 0.25, 0.918], ["O", "4f", 0.75, 0.25, 0.259], ["F", "2c", 0.25, 0.25, 0.5743]], "relaxed_in": "r²SCAN", "starting_structure": "a calculated one from the Materials Project"}, "values": {"electron_mass_mₑ": 0.39, "electron_masses_by_direction_mₑ": {"in the ab plane": 0.32, "along c": 0.76}, "electron_density_of_states_mass_mₑ": 0.41, "effective_density_of_conduction_states_at_300_K_per_cm3": 6.6e+18, "conduction_bottom_at": "Γ", "distance_to_the_next_conduction_band_eV": 0.18, "hole_mass_mₑ": 0.9, "hole_masses_by_direction_mₑ": {"in the ab plane": 0.6, "along c": "over 50"}, "hole_density_of_states_mass_mₑ": 2.3, "effective_density_of_valence_states_at_300_K_per_cm3": 9e+19, "valence_top_at": "A", "distance_to_the_next_valence_band_eV": 0.0}, "ground_state": {"method": "r²SCAN", "program": "dft", "energy_above_hull_meV_per_atom": 0, "magnetic_order": "none"}, "notes_on_the_results": {"notes": ["Holes, whose edge lies at A: 0.60 mₑ in the ab plane and over 10000 along c, with a harmonic mean of 0.90. Their density-of-states mass, with all bands and valleys, is 2.34 mₑ. Two bands meet at the edge."]}, "run_times": {"this_property": ["r²SCAN single point with band energies, 3 runs (14 atoms, 36 k-points): from 5 s (bands at 1 k-point) to 14 s (bands at 60 k-points) on 4 vCPUs (AMD EPYC), summing to 30 s.", "r²SCAN single point with band energies, 4 runs (14 atoms, 36 k-points): from 6 s (bands at 121 k-points) to 32 s (bands at 320 k-points) on 16 vCPUs (AMD EPYC), summing to 57 s.", "BoltzTraP2, band interpolation and Boltzmann transport (14 atoms, 6 bands, 258 irreducible k-points): 7 s on 4 vCPUs (Intel Xeon).", "Together these used 18 vCPU-minutes."]}}